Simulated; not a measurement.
{"formula": "AgZn4Ga5", "space_group": "C2/m", "property": "electric field gradients and quadrupole couplings", "method": {"name": "r²SCAN", "program": "dft", "known_error": "In our tests on 74 crystals, 83 quadrupole couplings of various elements lay typically 10% from the measured ones, and within 25% four times in five, though small ones can be far off."}, "notes": ["The gradients are for atoms at rest. Vzz is the tensor's principal value of largest size. A coupling is the size of eQVzz/h, for the isotope's tabulated quadrupole moment Q (Stone, IAEA, INDC(NDS)-0833, 2021). A site's number counts its element's sites in the structure's order."], "caution": "Some of these results are doubtful; see the notes after them.", "structure": {"cell": {"a": 13.373, "b": 3.897, "c": 7.544, "beta": 119.86}, "sites": [["Ag", "2a", 0, 0, 0], ["Zn", "4i", 0.1737, 0, 0.9215], ["Zn", "4i", 0.4819, 0, 0.2335], ["Ga", "2c", 0, 0, 0.5], ["Ga", "4i", 0.3273, 0, 0.4035], ["Ga", "4i", 0.324, 0, 0.7857]], "relaxed_in": "r²SCAN", "starting_structure": "a calculated one from the Alexandria database"}, "values": {"sites": {"Ag": {"Vzz_1e21_V_per_m2": 4.71, "asymmetry": 0.91}, "Zn1": {"Vzz_1e21_V_per_m2": 3.24, "asymmetry": 0.8, "isotope": "67Zn", "quadrupole_coupling_size_MHz": 9.55, "highest_NQR_line_MHz": 2.61}, "Zn2": {"Vzz_1e21_V_per_m2": -0.44, "asymmetry": 0.36, "isotope": "67Zn", "quadrupole_coupling_size_MHz": 1.31, "highest_NQR_line_MHz": 0.384}, "Ga1": {"Vzz_1e21_V_per_m2": -3.11, "asymmetry": 0.77, "Vzz_axis": "along b", "isotope": "69Ga", "quadrupole_coupling_size_MHz": 12.9, "highest_NQR_line_MHz": 7.04}, "Ga2": {"Vzz_1e21_V_per_m2": 4.61, "asymmetry": 0.7, "Vzz_axis": "at 72° to its shortest bond (to Zn)", "isotope": "69Ga", "quadrupole_coupling_size_MHz": 19.1, "highest_NQR_line_MHz": 10.3}, "Ga3": {"Vzz_1e21_V_per_m2": -3.05, "asymmetry": 0.66, "Vzz_axis": "towards a neighbouring Zn", "isotope": "69Ga", "quadrupole_coupling_size_MHz": 12.6, "highest_NQR_line_MHz": 6.75}}}, "ground_state": {"method": "r²SCAN", "program": "dft", "energy_above_hull_meV_per_atom": 118, "magnetic_order": "none"}, "notes_on_the_results": {"notes": ["At Ga1, a coarser mesh of k-points changes the gradient by 5%.", "By Löwdin's projections, Ga1's p orbital along the axis of Vzz holds 0.83 electrons, and the two across it 0.83 each on average; Ga2's p orbital along the axis of Vzz holds 0.72 electrons, and the two across it 0.71 each on average; Ga3's p orbital along the axis of Vzz holds 0.93 electrons, and the two across it 0.82 each on average. These counts move charge from anions to cations, so they compare only between sites with like neighbours, and to about 0.03 electron. In our tests an imbalance of under 0.2 electron followed the gradient poorly.", "At Ag, Zn1 and Zn2, a coarser mesh of k-points may change the gradient by up to a quarter, or by 0.04 × 10²¹ V/m² where it is small.", "Where the asymmetry is near 1, Vzz's sign and axis say little."]}, "run_times": {"this_property": ["r²SCAN single point with electric field gradients, 2 runs (10 atoms): 46 s (1,152 k-points) and 72 s (2,673 k-points) on 16 vCPUs (Intel Xeon).", "r²SCAN single point (10 atoms, 560 k-points): 20 s on 16 vCPUs (Intel Xeon).", "Together these used 37 vCPU-minutes."]}}